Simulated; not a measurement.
{"formula": "Sr2CoMoO6", "space_group": "C2/m", "property": "phonon spectrum", "method": {"name": "harmonic phonons by finite displacements in r²SCAN+U", "program": "Our DFT code for the forces and phonopy 4.13 for the dynamical matrices, with our own scripts for the force constants, their interpolation and the sums", "known_error": "In our tests of r²SCAN, 11 of 136 crystals with a measured structure had an imaginary mode, and in 7 crystals whose lowest mode was at 20i to 73i cm⁻¹, VASP's lay within 9 cm⁻¹ of it. Those tests had phonopy's usual interpolation, and not this one, which hasn't been tested against measurement. It's least sure for the softest sound waves, which it can make too stiff or too soft, above all in layers, chains or molecules."}, "notes": ["The force constants are from frozen waves at 6 distinct wavevectors, on a superlattice that is at least 11 Å across.", "The LO–TO splitting is from Born charges and ε∞ found by perturbation theory in our DFT code with PBEsol+U, on the crystal as relaxed in PBEsol+U, with a U of 3.32 eV on Co and 4.38 eV on Mo, so the longitudinal modes and the highest frequency are less sure than the rest.", "The zone's boundary is listed only where a wave doubles the cell.", "A negative frequency is an imaginary one.", "Wavevectors q are in the reciprocal axes of the conventional cell.", "The remaining notes are on the crystal's structure and ground state.", "In our tests on oxides, the gap in r²SCAN with a U missed measured ones by 0.5 eV on average, and was about as often too wide as too narrow.", "r²SCAN+U can choose the wrong magnetic order, or give one to a crystal that really has none.", "With a U, an order of the d orbitals can distort a crystal far more than it really does."], "caution": "Some of these results are doubtful; see the notes after them.", "values": {"has_imaginary_modes": true, "most_imaginary_frequency_cm-1": -48, "most_imaginary_at": "q = (1, 0, 0)", "highest_frequency_cm-1": 804, "optical_frequencies_at_gamma_cm-1": [43, 62, 129, 131, 135, 139, 140, 161, 184, 221, 229, 245, 245, 254, 288, 327, 339, 344, 425, 440, 449, 543, 549, 593, 594, 610, 804], "frequencies_at_zone_boundary_cm-1": {"q = (1, 0, 0)": [-48, 82, 85, 103, 115, 136, 136, 145, 153, 163, 209, 217, 222, 240, 255, 258, 289, 290, 375, 385, 400, 403, 449, 468, 531, 589, 598, 616, 712, 784], "q = (1, 0, 1/2)": [66, 83, 87, 105, 110, 116, 137, 146, 165, 168, 190, 200, 208, 227, 240, 248, 259, 317, 340, 346, 404, 418, 452, 471, 510, 526, 604, 609, 764, 792], "q = (0, 0, 1/2)": [68, 82, 91, 101, 107, 120, 138, 138, 172, 175, 181, 202, 213, 229, 239, 251, 281, 288, 344, 361, 406, 421, 457, 465, 508, 517, 607, 609, 767, 792], "q = (1/2, 1/2, 0)": [68, 87, 93, 101, 111, 129, 143, 153, 170, 181, 203, 208, 231, 237, 240, 241, 267, 291, 342, 360, 409, 424, 438, 454, 512, 521, 605, 614, 764, 790], "q = (1/2, 1/2, 1/2)": [78, 85, 91, 94, 101, 114, 137, 139, 161, 173, 218, 225, 234, 235, 240, 258, 273, 296, 386, 389, 392, 395, 450, 465, 538, 591, 594, 614, 716, 781]}, "dispersion_cm-1": {"(ζ, 0, 0)": {"ζ = 0": [0, 0, 0, 43, 62, 129, 131, 135, 140, 158, 161, 184, 229, 232, 245, 254, 272, 287, 327, 344, 425, 431, 440, 449, 543, 549, 593, 609, 730, 804], "ζ = 1/2*": [-33, 71, 93, 109, 111, 116, 132, 139, 142, 155, 174, 220, 230, 232, 241, 249, 272, 293, 339, 359, 415, 435, 442, 454, 535, 562, 590, 606, 727, 800], "ζ = 1": [-48, 82, 85, 103, 115, 136, 136, 145, 153, 163, 209, 217, 222, 240, 255, 258, 289, 290, 375, 385, 400, 403, 449, 468, 531, 589, 598, 616, 712, 784]}, "(0, ζ, 0)": {"ζ = 0": [0, 0, 0, 43, 62, 131, 135, 139, 140, 155, 161, 184, 221, 229, 245, 254, 274, 287, 339, 344, 420, 425, 440, 449, 543, 549, 594, 610, 728, 804], "ζ = 1/2*": [71, 78, 94, 106, 122, 135, 136, 151, 172, 176, 186, 215, 218, 232, 247, 273, 274, 285, 349, 351, 403, 427, 444, 453, 523, 548, 589, 615, 748, 791], "ζ = 1": [-48, 82, 85, 103, 115, 136, 136, 145, 153, 163, 209, 217, 222, 240, 255, 258, 289, 290, 375, 385, 400, 403, 449, 468, 531, 589, 598, 616, 712, 784]}, "(0, 0, ζ)": {"ζ = 0": [0, 0, 0, 43, 62, 129, 131, 135, 140, 145, 169, 184, 229, 243, 245, 254, 266, 289, 327, 340, 425, 440, 444, 449, 543, 549, 593, 597, 733, 804], "ζ = 1/4*": [46, 57, 92, 108, 110, 117, 121, 130, 143, 145, 157, 204, 223, 244, 246, 261, 265, 291, 330, 347, 418, 434, 451, 457, 526, 531, 601, 603, 746, 802], "ζ = 1/2": [68, 82, 91, 101, 107, 120, 138, 138, 172, 175, 181, 202, 213, 229, 239, 251, 281, 288, 344, 361, 406, 421, 457, 465, 508, 517, 607, 609, 767, 792]}}, "density_of_states": {"bin_width_cm-1": 50, "percent_of_modes": [1, 11, 14, 11, 14, 9, 3, 6, 7, 5, 5, 4, 4, 0, 3, 3, 0], "percent_imaginary": 0.1}, "mean_frequency_cm-1": null, "zero_point_energy_meV_per_atom": null, "vibrational_entropy_J_per_K_mol_atoms": null, "isochoric_heat_capacity_J_per_K_mol_atoms": null}, "structure": {"cell": {"a": 9.689, "b": 5.58, "c": 5.632, "beta": 125.52}, "sites": [["Sr", "4i", 0.2512, 0, 0.7553], ["Co", "2a", 0, 0, 0], ["Mo", "2d", 0, 0.5, 0.5], ["O", "4i", 0.2602, 0, 0.3149], ["O", "8j", 0.0289, 0.2593, 0.7677]], "relaxed_in": "r²SCAN+U (U = 2.3 eV on Co and 2.7 eV on Mo)", "starting_structure": "a calculated one from the Materials Project"}, "ground_state": {"method": "r²SCAN+U", "program": "our DFT code", "energy_above_hull_meV_per_atom": 0, "magnetic_order": "antiferromagnetic"}, "notes_on_the_results": {"notes": ["For the interpolation, each force constant, apart from the dipoles' part, which is summed by Ewald's method, is shared among its pair's periodic images, with weights that fall as the seventh power of their distance, and the shares are then adjusted to meet Born and Huang's conditions of rotational invariance and zero stress. That leaves the modes at the superlattice's own wavevectors as they were calculated.", "There are imaginary modes at 1 of the 6 wavevectors that were calculated. The lowest calculated mode is 48i cm⁻¹ at the zone-boundary point q = (1, 0, 0). It has 60% of its kinetic energy on O and 40% on Sr. O moves furthest. So the crystal would distort at 0 K, unless zero-point motion prevents it. Heat can make such a structure stable, which harmonic phonons can't show.", "The optical frequencies at Γ are without the shift of the longitudinal modes, which takes none above the highest.", "The sums over the modes don't count as values, since they need every mode to be real. With every imaginary mode, which is 0.1% of all, taken as a real one of the same size, the sums over the zone give a mean frequency of 312 cm⁻¹, a zero-point energy of 58.1 meV per atom, and at 298 K an entropy of 23.0 and a heat capacity of 20.1 J/(K·mol of atoms). The lowest gap in the spectrum runs from 320 to 326 cm⁻¹.", "The forces are those of its calculated antiferromagnetic order at 0 K.", "Its d or f orbitals are ordered, and how its modes split depends on which of their states the search found.", "The dispersion's lines are in the reciprocal axes of the conventional cell, and run from Γ up to the wave that doubles the primitive cell. A point with * is interpolated, which is least sure for the lowest branches, and can make a real mode imaginary, or an imaginary one real. At ζ = 0 the longitudinal modes have their shift for that direction.", "The remaining notes are on the crystal's structure and ground state.", "The crystal's relaxation began in space group Fm-3m with 10 atoms in the primitive cell, and didn't keep that symmetry."]}, "run_times": {"this_property": ["Our DFT code, r²SCAN+U single point, 85 runs (spin-polarised): from 24 s (20 atoms, 108 k-points) to 4.2 min (40 atoms, 54 k-points) on 16 vCPUs, summing to 2.3 h.", "Our DFT code, PBEsol+U single point, 4 runs (20 atoms, spin-polarised): from 7 s (24 k-points, light settings) to 12 s (32 k-points) on 4 vCPUs (AMD EPYC), summing to 36 s.", "Our DFT code, PBEsol+U single point (20 atoms, 192 k-points, spin-polarised): 15 s on 16 vCPUs (AMD EPYC).", "Our DFT code, PBEsol+U search for the lowest filling of the orbitals, 2 runs (20 atoms, 15 k-points, spin-polarised, light settings): 4 to 41 s each on 4 vCPUs (AMD EPYC).", "Our DFT code, PBEsol+U relaxation (20 atoms, 32 k-points, spin-polarised, 5 steps): 15 s on 16 vCPUs (AMD EPYC).", "Our DFT code, PBEsol+U single point with band energies, 3 runs (20 atoms, 192 k-points, spin-polarised): from 14 s (bands at 50 k-points) to 23 s (bands at 92 k-points) on 16 vCPUs (AMD EPYC), summing to 52 s.", "Our DFT code, PBEsol+U DFPT permittivity and Born charges with their ground state (20 atoms, 64 k-points, 128-point k-mesh for the field's response in a reduced basis, spin-polarised): 3.4 min on 16 vCPUs (AMD EPYC).", "phonopy, phonon spectrum and thermal properties from given force constants (10 atoms): 5 s on 4 vCPUs (AMD EPYC).", "phonopy, phonon spectrum and thermal properties from given force constants (10 atoms): 27 s on 1 vCPU (Intel Xeon).", "phonopy, phonon density of states from given force constants (10 atoms): 12 s on 1 vCPU (Intel Xeon).", "phonopy, phonon dispersion from given force constants (10 atoms): 1 s on 1 vCPU (Intel Xeon).", "Together these used 38 vCPU-hours."]}}